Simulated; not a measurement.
{"formula": "Mg2Ag2Bi", "space_group": "P4/mbm", "property": "electric field gradients and quadrupole couplings", "method": {"name": "r²SCAN", "program": "dft", "known_error": "In our tests on 74 crystals, 83 quadrupole couplings of various elements lay typically 10% from the measured ones, and within 25% four times in five, though small ones can be far off."}, "notes": ["The gradients are for atoms at rest. Vzz is the tensor's principal value of largest size. A coupling is the size of eQVzz/h, for the isotope's tabulated quadrupole moment Q (Stone, IAEA, INDC(NDS)-0833, 2021, and for Bi arXiv:2503.19488). The gradients are calculated with harder PAW data than usual, which can change the gradients at elements other than Bi by about a tenth.", "Spin–orbit coupling is left out, which can move the gradients at and beside Bi. In our tests it moved some heavy elements' by next to nothing, and Bi's in Bi₂Se₃ by over half."], "caution": "Some of these results are doubtful; see the notes after them.", "values": {"sites": {"Mg": {"Vzz_1e21_V_per_m2": 1.56, "asymmetry": 0.31, "isotope": "25Mg", "quadrupole_coupling_size_MHz": 7.49, "highest_NQR_line_MHz": 2.21}, "Ag": {"Vzz_1e21_V_per_m2": -4.26, "asymmetry": 0.11}, "Bi": {"Vzz_1e21_V_per_m2": 4.82, "asymmetry": 0.0, "Vzz_axis": "along c (towards a neighbouring Bi)", "isotope": "209Bi", "quadrupole_coupling_size_MHz": 49.2, "highest_NQR_line_MHz": 8.2}}}, "structure": {"cell": {"a": 8.031, "c": 3.279}, "sites": [["Mg", "4g", 0.1654, 0.6654, 0], ["Ag", "4h", 0.3742, 0.8742, 0.5], ["Bi", "2b", 0, 0, 0.5]], "relaxed_in": "r²SCAN", "starting_structure": "a calculated one from the Alexandria database"}, "ground_state": {"method": "r²SCAN", "program": "dft", "energy_above_hull_meV_per_atom": 131, "magnetic_order": "none"}, "notes_on_the_results": {"notes": ["At Bi, a coarser mesh of k-points changes the gradient by 11%.", "By Löwdin's projections, Bi's p orbital along the axis of Vzz holds 1.13 electrons, and the two across it 1.39 each on average. These counts move charge from anions to cations, so they compare only between sites with like neighbours, and to about 0.03 electron. In our tests such counts followed large changes of a gradient, but not always those of about 10%.", "At Mg and Ag, a coarser mesh of k-points may change the gradient by up to a quarter, or by 0.04 × 10²¹ V/m² where it is small."]}, "run_times": {"this_property": ["r²SCAN single point with electric field gradients (10 atoms, 1,872 k-points, 800 eV cutoff): 41 s on 16 vCPUs (AMD EPYC).", "r²SCAN single point with electric field gradients (10 atoms, 832 k-points, 800 eV cutoff): 71 s on 4 vCPUs (AMD EPYC).", "r²SCAN single point (10 atoms, 396 k-points): 22 s on 4 vCPUs (AMD EPYC).", "Together these used 17 vCPU-minutes."]}}